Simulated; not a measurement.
{"material": "amorphous HfSrO₃ on GaN", "family": "amorphous insulators on GaN and silicon carbide", "design": {"channel": "GaN", "host": "Sr", "guest": "Hf", "share": 0.5, "nitrogen": 0}, "what": "one cell of amorphous HfSrO₃", "formula": "Hf20Sr20O60", "method": "Quenched from the melt with the learned potential PET-MAD, which also gave the vibrations, and relaxed with its cell in r²SCAN (our DFT code). The gap with vibrations is from one snapshot, so its difference from the gap at rest is noisy. A gap is at Γ. It passes over one filled level for every 20 anions, and up to as many empty ones that are spread over fewer than ten atoms. The optical permittivity is from r²SCAN in VASP.", "check_against_measurements": {"summary": "Barriers for holes were compared with 18 photoemission values from three groups, mostly of simple oxides on GaN. A change of insulator within one group's values was 0.63 eV off, against 1.03 eV for predicting no change, but among the metal oxides alone it was hardly better than predicting no change. Barriers for electrons failed the same check (1.6 eV off, no better than no change), and oxynitrides, the interface's own dipole and the other properties are unchecked.", "properties": {"barrier for holes": {"bar": "missed, with an error in a change of 0.63 eV, where 0.5 was allowed and predicting no change gives 1.03", "least_change_taken_as_resolved": "0.65 eV"}}, "failed": {"barrier for electrons": "an error in a change of 1.63 eV, against a bar of 0.50 and 1.60 for predicting no change"}}, "known_limit": "Against 12 measured cases on GaN and SiC, ten of this method's conduction edges were within about 0.8 eV, as often high as low. MgO's was about 3 eV too low, and that of an oxide of Al and Ti 1.5 eV too high. So a change in the barrier for electrons between insulators was no better than predicting none.", "caveats": ["By our own rule, a cell is partly crystallised if its cations' strongest Bragg peak is over half a perfect crystal's. Glassy ones have 0.15 to 0.4 of it, and some lie between.", "The hybrid's gaps of these glasses can miss those of real films by about 2 eV either way. Silica's is 9.9 eV against a measured 8.9 (Afanas'ev and Stesmans, 2000), and MgO's barriers on GaN are 2.3 eV for holes and 0.1 for electrons, against a measured 1.2 and 2.8 (Supardan and colleagues, 2019)."], "quench_ps": 13.8, "partly_crystallised": false, "density_g_cm3": 6.515, "optical_permittivity_zz": 3.479, "gap_ev": {"r2scan": 3.724, "hse06": 4.715, "dielectric_dependent_pbe0": 5.786, "dielectric_dependent_pbe0_with_vibrations": 5.626}, "cations": {"Hf": {"anions_around": 6.0, "median_bond_angstrom": 2.101}, "Sr": {"anions_around": 5.9, "median_bond_angstrom": 2.545}}, "largest_force_left_ev_angstrom": 0.027, "structure_from_learned_potential": {"lattice_angstrom": [[11.662, 0.0, 0.0], [0.0, 11.662, 0.0], [0.0, 0.0, 11.662]], "sites_fractional": [["Hf", 0.8484, 0.3735, 0.3588], ["O", 0.5473, 0.4462, 0.0328], ["O", 0.0728, 0.5858, 0.5565], ["Sr", 0.5299, 0.6648, 0.9875], ["Hf", 0.0234, 0.6128, 0.3405], ["Sr", 0.7222, 0.2974, 0.9823], ["Sr", 0.0696, 0.4005, 0.1058], ["Hf", 0.1395, 0.7459, 0.587], ["O", 0.3969, 0.0291, 0.9207], ["O", 0.6747, 0.6867, 0.2863], ["O", 0.6663, 0.307, 0.6684], ["Hf", 0.0262, 0.7428, 0.0848], ["O", 0.4634, 0.4196, 0.5933], ["Sr", 0.1507, 0.0286, 0.7211], ["O", 0.3172, 0.584, 0.0535], ["Sr", 0.571, 0.0525, 0.048], ["Hf", 0.6309, 0.1015, 0.4531], ["O", 0.0998, 0.0104, 0.3449], ["Hf", 0.383, 0.9842, 0.5183], ["Sr", 0.8483, 0.2119, 0.6483], ["O", 0.2741, 0.8338, 0.512], ["O", 0.768, 0.0164, 0.3418], ["Sr", 0.5291, 0.3985, 0.8005], ["O", 0.9374, 0.3561, 0.5053], ["Sr", 0.7958, 0.5508, 0.1435], ["Hf", 0.2895, 0.1524, 0.9853], ["O", 0.3429, 0.973, 0.6828], ["O", 0.3804, 0.2224, 0.7529], ["Sr", 0.0957, 0.211, 0.4529], ["Hf", 0.9309, 0.5036, 0.6038], ["Hf", 0.4865, 0.0718, 0.7726], ["O", 0.1105, 0.6034, 0.1697], ["Sr", 0.9303, 0.8049, 0.8358], ["O", 0.9003, 0.3896, 0.0018], ["Hf", 0.2721, 0.5854, 0.2237], ["Hf", 0.2, 0.8755, 0.3313], ["O", 0.9332, 0.8811, 0.0472], ["Hf", 0.243, 0.6203, 0.8843], ["O", 0.1475, 0.1314, 0.8936], ["O", 0.7407, 0.032, 0.5743], ["Hf", 0.6766, 0.8718, 0.6067], ["O", 0.9093, 0.6437, 0.9898], ["O", 0.1407, 0.8503, 0.1715], ["O", 0.7399, 0.5206, 0.5944], ["O", 0.9288, 0.2225, 0.2945], ["Sr", 0.4289, 0.7645, 0.7058], ["Sr", 0.2786, 0.5149, 0.5456], ["O", 0.2396, 0.6596, 0.7044], ["O", 0.0811, 0.7683, 0.4154], ["O", 0.5023, 0.1103, 0.5901], ["O", 0.7349, 0.246, 0.4428], ["O", 0.1845, 0.5382, 0.3644], ["Sr", 0.0402, 0.0391, 0.1344], ["O", 0.6014, 0.1553, 0.8659], ["O", 0.3682, 0.7394, 0.8946], ["Sr", 0.5535, 0.3603, 0.2486], ["Hf", 0.3768, 0.4106, 0.0378], ["O", 0.6037, 0.7081, 0.5639], ["O", 0.7485, 0.789, 0.7431], ["O", 0.6874, 0.4654, 0.3843], ["O", 0.7949, 0.7978, 0.4903], ["O", 0.2295, 0.3162, 0.0123], ["O", 0.2474, 0.0689, 0.1213], ["O", 0.5084, 0.2673, 0.4414], ["O", 0.1347, 0.7482, 0.9465], ["O", 0.3024, 0.133, 0.4816], ["Sr", 0.3686, 0.1528, 0.2714], ["O", 0.3399, 0.4657, 0.8686], ["Hf", 0.6226, 0.3777, 0.5284], ["Hf", 0.7231, 0.6493, 0.444], ["O", 0.3534, 0.9602, 0.3381], ["Hf", 0.3851, 0.255, 0.5824], ["O", 0.2299, 0.3282, 0.586], ["Hf", 0.9249, 0.5037, 0.8781], ["O", 0.902, 0.617, 0.7358], ["O", 0.5612, 0.8512, 0.1031], ["O", 0.0134, 0.1074, 0.5966], ["Sr", 0.3094, 0.8647, 0.0406], ["O", 0.8827, 0.571, 0.4371], ["O", 0.9501, 0.4677, 0.2596], ["Sr", 0.5098, 0.8187, 0.299], ["O", 0.1004, 0.51, 0.9003], ["O", 0.7793, 0.0963, 0.0904], ["O", 0.5904, 0.1343, 0.2726], ["O", 0.7471, 0.3309, 0.2017], ["Sr", 0.9328, 0.9545, 0.4742], ["O", 0.431, 0.2373, 0.0735], ["O", 0.5523, 0.6148, 0.7888], ["Hf", 0.7089, 0.6209, 0.7338], ["O", 0.7433, 0.5026, 0.859], ["O", 0.3571, 0.4324, 0.2154], ["Hf", 0.7723, 0.1577, 0.2423], ["O", 0.5499, 0.9354, 0.4721], ["O", 0.9236, 0.7094, 0.2308], ["O", 0.0464, 0.853, 0.6674], ["Sr", 0.7724, 0.8604, 0.1877], ["O", 0.9581, 0.3928, 0.7369], ["O", 0.3278, 0.7358, 0.2676], ["Sr", 0.1698, 0.3358, 0.7989], ["O", 0.5646, 0.9237, 0.7285]]}, "structure_after_r2scan": {"lattice_angstrom": [[11.688, 0.052, -0.16], [0.052, 11.769, -0.153], [-0.16, -0.153, 11.645]], "sites_fractional": [["Hf", 0.8473, 0.3733, 0.3532], ["O", 0.5507, 0.4456, 0.0305], ["O", 0.0719, 0.5838, 0.5548], ["Sr", 0.5265, 0.6657, 0.9895], ["Hf", 0.021, 0.6052, 0.3383], ["Sr", 0.728, 0.2808, 0.9842], ["Sr", 0.0688, 0.402, 0.0987], ["Hf", 0.1361, 0.7445, 0.5888], ["O", 0.3963, 0.0367, 0.92], ["O", 0.6721, 0.6806, 0.2804], ["O", 0.668, 0.3113, 0.6686], ["Hf", 0.0273, 0.741, 0.0894], ["O", 0.4672, 0.4225, 0.588], ["Sr", 0.1485, 0.0255, 0.7185], ["O", 0.3167, 0.5875, 0.059], ["Sr", 0.5707, 0.0468, 0.0505], ["Hf", 0.6323, 0.101, 0.4541], ["O", 0.0982, 0.0006, 0.356], ["Hf", 0.3849, 0.9875, 0.5199], ["Sr", 0.8524, 0.2176, 0.6441], ["O", 0.2678, 0.8401, 0.5236], ["O", 0.7744, 0.0124, 0.3421], ["Sr", 0.5347, 0.4141, 0.8002], ["O", 0.9371, 0.3577, 0.502], ["Sr", 0.7917, 0.5451, 0.1298], ["Hf", 0.2892, 0.1594, 0.9866], ["O", 0.343, 0.9867, 0.6834], ["O", 0.3968, 0.233, 0.751], ["Sr", 0.0966, 0.2094, 0.4544], ["Hf", 0.93, 0.5061, 0.6001], ["Hf", 0.4876, 0.0772, 0.7729], ["O", 0.1089, 0.6015, 0.1714], ["Sr", 0.9323, 0.805, 0.8394], ["O", 0.8965, 0.3928, 0.9936], ["Hf", 0.2708, 0.58, 0.2297], ["Hf", 0.2001, 0.8662, 0.3416], ["O", 0.9334, 0.8793, 0.0591], ["Hf", 0.2404, 0.6233, 0.8863], ["O", 0.1564, 0.1474, 0.8784], ["O", 0.7423, 0.031, 0.5748], ["Hf", 0.6747, 0.8731, 0.6021], ["O", 0.9114, 0.6448, 0.989], ["O", 0.1493, 0.8453, 0.177], ["O", 0.7383, 0.523, 0.5914], ["O", 0.9306, 0.2181, 0.2949], ["Sr", 0.4237, 0.7706, 0.71], ["Sr", 0.2789, 0.5149, 0.5416], ["O", 0.2371, 0.6606, 0.7066], ["O", 0.081, 0.7592, 0.4164], ["O", 0.5052, 0.1117, 0.589], ["O", 0.7361, 0.2441, 0.4416], ["O", 0.178, 0.5191, 0.3586], ["Sr", 0.0379, 0.0342, 0.1557], ["O", 0.6099, 0.1435, 0.872], ["O", 0.3644, 0.742, 0.898], ["Sr", 0.5538, 0.3518, 0.2448], ["Hf", 0.3797, 0.416, 0.0374], ["O", 0.602, 0.7104, 0.5574], ["O", 0.7495, 0.7952, 0.7397], ["O", 0.6857, 0.4612, 0.3815], ["O", 0.7912, 0.7949, 0.4851], ["O", 0.2336, 0.325, 0.0087], ["O", 0.2386, 0.0783, 0.1185], ["O", 0.5107, 0.2635, 0.4398], ["O", 0.1321, 0.7505, 0.9491], ["O", 0.3064, 0.1345, 0.4785], ["Sr", 0.3708, 0.1453, 0.2744], ["O", 0.3433, 0.4738, 0.8695], ["Hf", 0.6254, 0.378, 0.5267], ["Hf", 0.7202, 0.6464, 0.4396], ["O", 0.3497, 0.9533, 0.3402], ["Hf", 0.3918, 0.2586, 0.5809], ["O", 0.236, 0.33, 0.5846], ["Hf", 0.9229, 0.5063, 0.8732], ["O", 0.901, 0.62, 0.7337], ["O", 0.5423, 0.8503, 0.1057], ["O", 0.0144, 0.1091, 0.5956], ["Sr", 0.3073, 0.8728, 0.04], ["O", 0.8799, 0.5684, 0.4329], ["O", 0.9445, 0.4632, 0.2522], ["Sr", 0.5049, 0.8104, 0.302], ["O", 0.0994, 0.5135, 0.8997], ["O", 0.7788, 0.092, 0.0925], ["O", 0.5925, 0.128, 0.2718], ["O", 0.7468, 0.3219, 0.1999], ["Sr", 0.9322, 0.9506, 0.4814], ["O", 0.4311, 0.2398, 0.0774], ["O", 0.5526, 0.6266, 0.7853], ["Hf", 0.7081, 0.6293, 0.7298], ["O", 0.7419, 0.5178, 0.8569], ["O", 0.3648, 0.4363, 0.2159], ["Hf", 0.7734, 0.1518, 0.2463], ["O", 0.5513, 0.9383, 0.4666], ["O", 0.9229, 0.7052, 0.2306], ["O", 0.0412, 0.8506, 0.6681], ["Sr", 0.7733, 0.8526, 0.1971], ["O", 0.9579, 0.3971, 0.7322], ["O", 0.3246, 0.7188, 0.3037], ["Sr", 0.1737, 0.3405, 0.7933], ["O", 0.5596, 0.9266, 0.7184]]}, "run_times": ["r²SCAN and HSE06 on the channel's crystal in our DFT code (4 atoms): 11 s on 16 vCPUs (Intel Xeon).", "melt, quench and vibrations of the glass with PET-MAD, 6 runs (100 atoms): 870 to 2,480 s each on 4 vCPUs (AMD EPYC, Intel Xeon).", "r²SCAN relaxation of the glass in our DFT code, 6 runs (100 atoms): 321 to 1,198 s each on 16 vCPUs (AMD EPYC, Intel Xeon).", "levels of the glass in our DFT code, once with HSE06 and twice with dielectric-dependent PBE0, 6 runs (100 atoms): 383 to 1,085 s each on 16 vCPUs (AMD EPYC, Intel Xeon).", "melt and quench of the insulator on the channel with PET-MAD, 10 runs (282 atoms): 1,141 to 1,370 s each on 16 vCPUs (AMD EPYC).", "r²SCAN relaxation of the stack in our DFT code, 10 runs (372 atoms): 499 to 1,784 s each on 16 vCPUs (Intel Xeon)."]}